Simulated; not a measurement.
{"material": "amorphous SiO₂/largely crystalline HfO₂ with an oxide layer of 75% Mg and 25% Ga", "family": "dipole layers between amorphous silica and largely crystalline hafnia", "design": {"dopant": "Ga", "codopant": "Mg", "share": 75}, "added_cations_1e14_per_cm2": {"Ga": 1.81, "Mg": 5.44}, "method": "Learned potentials made this structure. NEP89 quenched the two films, and PET-MAD relaxed them, and then, with every mass set to 25 u, melted the middle of the stack at 5000 K, held it at 3200 K for 4.5 ps, cooled it to 1400 K in 9 ps and then to 100 K, and relaxed it. r²SCAN at 500 eV (PAW, Γ point, dipole correction) then relaxed it for up to 12 steps, towards 0.12 eV/Å. Atoms tagged 0 stayed where the potentials put them, and those tagged 2 moved as one body. The undoped stacks' and crystalline oxides' values were calculated beforehand in the DFT code, with the same PAW files. A threshold shift is the vacuum step of a blank, which is the same stack with a layer of HfO₂, less this stack's.", "check_against_measurements": "This method missed its check: for six elements, differences between mean shifts were 0.32 V off, where 0.25 was allowed and predicting no change gives 0.44. That supports a large change's direction, and not its size. The other quantities are unchecked. No measured shift was compared for Ga.", "limits": "There is no silicon channel, gate metal or fixed charge, and the layer was put at the interface by hand. The potentials have no explicit long-range electrostatics. PET-MAD's energies favour large dipoles more than r²SCAN's do, so it probably exaggerates differences between layers. The slab's free faces can set its gap. The melt's height is fixed by an assumed volume for each oxide, which the added thickness mostly repeats.", "note": "This is one small glass. Its step scatters from glass to glass by 0.6 to 1.2 V, depending on the layer, so only the mean of many is a prediction. A state's shares are as the DFT code divides it among the atoms, and another division would give other shares.", "zero_of_the_shifts": "The blank only adds HfO₂ to HfO₂, which should shift nothing, yet its vacuum step lies 0.26 ± 0.05 V from that of the stack with no layer, for an unknown cause. So the zero of these shifts is unsure by about that much, and those from the blank were mostly more negative than the measured ones. This layer's mean shift is negative from the blank and positive from the stack with no layer, so the calculation doesn't show which way it moves a threshold.", "threshold_shift_of_all_cells_V": {"mean": -0.257, "standard_error": 0.077, "cells": 128, "mean_from_the_stack_with_no_layer": 0.007}, "r2SCAN": {"vacuum_step_hafnia_less_silica_eV": -1.23, "slab_gap_eV": 3.718, "highest_filled_state_shares": {"O": 0.93, "Si": 0.01, "Hf": 0.01, "Mg": 0.05, "Ga": 0.0}, "lowest_empty_state_shares": {"O": 0.43, "Si": 0.0, "Hf": 0.55, "Mg": 0.01, "Ga": 0.0}, "threshold_shift_V": 0.06, "largest_force_left_eV_per_angstrom": 0.101, "dopants": {"Ga": {"effective_coordination_number": 3.86, "oxygen_bond_angstrom": 1.827, "share_of_its_oxygens_on_Si": 0.38, "share_of_its_oxygens_on_Hf": 0.5}, "Mg": {"effective_coordination_number": 4.14, "oxygen_bond_angstrom": 2.024, "share_of_its_oxygens_on_Si": 0.11, "share_of_its_oxygens_on_Hf": 0.79}}, "Si_O_Si_bridges": 46, "oxygens_on_one_Si": 4, "O_O_bonds": 0}, "structure_from_the_learned_potentials": {"cell_angstrom": [10.5, 10.5, 28.0], "elements": "O O O O O Si Si O O O O O O O Si O O Si O O O Si Si Si Si O O Si O O O Si O Si O O O O O O O Si O O O Si O Si O O Si Si O O Si O Si O O Si Si O O O Si O Si O O Si O Si Hf Hf Hf Hf Hf O O O O Hf O O Hf O Hf Hf Hf O O O O Hf O Hf O O O O O O O O O O O O O O O Hf Hf O Hf O Hf O O O Hf O Hf O O O O Hf O Hf O Hf Hf Hf O O O O O O O O O Hf Mg O Mg O O O O Mg O O Mg Ga Mg Ga O Mg O", "tags": "11101111001111100001111010001011000001101101100001000001001011000110000121212121212221212211122211122221221121121221221211112211111121221221221111111111111111111", "positions_angstrom": [[3.152, 8.319, 12.882], [2.533, 7.812, 10.383], [2.248, 4.588, 9.901], [6.349, 4.383, 5.659], [7.058, 8.937, 9.279], [3.271, 7.249, 11.719], [2.013, 4.544, 11.505], [4.812, 6.825, 11.367], [3.03, 7.819, 6.012], [0.044, 4.913, 8.39], [10.328, 0.388, 9.688], [8.406, 3.032, 12.042], [8.418, 9.869, 11.707], [6.771, 4.996, 11.342], [0.906, 0.49, 10.871], [4.617, 9.996, 6.18], [5.6, 1.878, 5.666], [1.66, 4.864, 8.446], [2.139, 3.711, 7.414], [2.462, 5.923, 12.187], [7.417, 7.482, 11.383], [6.904, 3.4, 11.302], [2.474, 9.022, 9.33], [7.954, 4.515, 5.924], [6.286, 6.448, 10.83], [3.749, 8.804, 8.361], [10.024, 2.492, 7.345], [2.183, 3.877, 5.793], [6.707, 2.838, 9.788], [4.959, 3.397, 7.739], [9.757, 8.61, 13.712], [9.942, 3.155, 11.296], [3.728, 3.622, 5.363], [8.817, 10.15, 6.06], [9.662, 0.844, 5.328], [1.021, 2.878, 5.198], [1.15, 9.013, 8.358], [5.695, 2.783, 12.205], [6.337, 6.462, 9.198], [2.187, 6.271, 7.851], [0.378, 4.409, 11.73], [4.171, 2.29, 11.716], [5.723, 0.973, 8.138], [9.502, 8.432, 9.818], [2.312, 10.434, 10.214], [6.803, 7.678, 8.211], [1.872, 5.429, 5.384], [10.202, 9.527, 8.842], [5.679, 7.827, 7.042], [0.583, 10.048, 12.136], [5.149, 3.364, 6.111], [10.038, 2.383, 5.718], [9.385, 9.998, 7.561], [8.171, 4.303, 7.539], [5.798, 0.552, 6.556], [4.255, 2.166, 10.078], [9.48, 3.697, 8.287], [8.848, 3.365, 5.178], [9.444, 0.773, 13.835], [4.233, 8.568, 6.847], [8.08, 8.728, 10.582], [9.345, 3.201, 9.798], [7.244, 10.468, 6.177], [8.555, 5.945, 5.407], [9.135, 7.288, 6.126], [3.005, 3.384, 12.061], [5.392, 2.354, 8.929], [8.223, 7.359, 7.485], [0.26, 7.228, 6.304], [1.817, 6.752, 6.34], [8.934, 8.699, 5.325], [9.6, 9.971, 12.896], [0.961, 1.311, 22.386], [5.094, 4.615, 18.721], [3.556, 3.061, 21.301], [10.488, 8.421, 18.631], [8.804, 6.561, 21.278], [3.767, 3.014, 19.08], [2.439, 4.81, 21.006], [6.544, 5.025, 17.432], [7.684, 4.812, 20.994], [5.567, 8.21, 15.574], [4.926, 3.065, 22.775], [7.369, 10.055, 22.811], [6.221, 1.309, 22.398], [8.692, 1.304, 17.204], [3.557, 6.563, 21.299], [7.75, 3.164, 17.288], [8.802, 10.061, 21.277], [2.113, 3.059, 22.822], [9.178, 4.553, 17.184], [9.108, 6.586, 19.049], [0.916, 1.867, 16.8], [6.221, 4.811, 22.395], [10.171, 3.061, 22.753], [0.965, 4.808, 22.388], [8.914, 6.432, 15.55], [3.782, 4.869, 17.244], [4.744, 9.785, 14.573], [4.966, 1.317, 20.816], [4.966, 8.311, 20.814], [7.37, 6.561, 22.809], [2.112, 6.561, 22.815], [5.899, 0.72, 16.777], [7.685, 8.31, 20.99], [10.213, 1.314, 20.796], [9.052, 3.071, 19.175], [9.298, 8.741, 17.016], [10.214, 8.315, 20.798], [1.214, 6.526, 19.052], [3.776, 9.974, 19.143], [6.222, 8.308, 22.393], [2.525, 6.579, 17.578], [7.369, 3.062, 22.811], [0.965, 8.312, 22.386], [4.082, 6.582, 19.127], [3.554, 10.064, 21.298], [4.925, 10.064, 22.77], [3.88, 0.947, 12.519], [2.11, 10.062, 22.819], [7.702, 10.009, 17.426], [1.436, 8.182, 17.129], [5.02, 1.176, 18.657], [6.242, 2.826, 18.639], [10.172, 6.562, 22.752], [4.925, 6.563, 22.774], [1.282, 4.989, 16.912], [5.11, 8.439, 18.774], [3.432, 1.193, 17.255], [2.426, 3.142, 17.347], [7.126, 3.205, 15.39], [10.429, 4.847, 18.729], [8.802, 3.062, 21.278], [10.346, 1.404, 18.563], [2.438, 1.313, 21.003], [10.213, 4.809, 20.8], [9.009, 10.042, 19.136], [2.44, 8.315, 21.005], [4.964, 4.816, 20.815], [0.984, 10.226, 18.678], [10.169, 10.067, 22.752], [7.685, 1.31, 21.0], [7.364, 9.184, 15.426], [4.354, 1.165, 15.453], [8.014, 6.382, 17.327], [4.016, 8.265, 17.03], [0.599, 1.582, 14.851], [0.572, 1.984, 11.43], [6.335, 10.102, 18.988], [6.61, 7.95, 17.516], [4.07, 3.078, 15.43], [5.49, 4.553, 15.507], [2.406, 0.476, 14.812], [5.466, 6.432, 14.958], [8.508, 2.533, 14.108], [3.217, 9.991, 13.45], [2.454, 9.891, 17.429], [8.936, 8.171, 15.218], [1.131, 3.159, 18.909], [10.158, 4.928, 15.493], [10.217, 3.3, 14.524]]}, "structure_after_r2SCAN": {"cell_angstrom": [10.5, 10.5, 28.0], "elements": "O O O O O Si Si O O O O O O O Si O O Si O O O Si Si Si Si O O Si O O O Si O Si O O O O O O O Si O O O Si O Si O O Si Si O O Si O Si O O Si Si O O O Si O Si O O Si O Si Hf Hf Hf Hf Hf O O O O Hf O O Hf O Hf Hf Hf O O O O Hf O Hf O O O O O O O O O O O O O O O Hf Hf O Hf O Hf O O O Hf O Hf O O O O Hf O Hf O Hf Hf Hf O O O O O O O O O Hf Mg O Mg O O O O Mg O O Mg Ga Mg Ga O Mg O", "tags": "11101111001111100001111010001011000001101101100001000001001011000110000121212121212221212211122211122221221121121221221211112211111121221221221111111111111111111", "positions_angstrom": [[3.062, 8.225, 12.826], [2.521, 7.727, 10.326], [2.258, 4.537, 9.885], [6.349, 4.383, 5.659], [7.039, 8.936, 9.263], [3.253, 7.168, 11.664], [2.012, 4.459, 11.485], [4.809, 6.795, 11.331], [3.03, 7.819, 6.012], [0.044, 4.913, 8.39], [10.335, 0.383, 9.684], [8.38, 2.971, 12.009], [8.362, 9.852, 11.667], [6.788, 4.978, 11.317], [0.876, 0.429, 10.9], [4.617, 9.996, 6.18], [5.6, 1.878, 5.666], [1.66, 4.864, 8.446], [2.139, 3.711, 7.414], [2.493, 5.829, 12.154], [7.408, 7.46, 11.352], [6.902, 3.384, 11.276], [2.467, 8.987, 9.332], [7.954, 4.515, 5.924], [6.284, 6.42, 10.803], [3.749, 8.804, 8.361], [10.024, 2.492, 7.345], [2.183, 3.877, 5.793], [6.708, 2.835, 9.762], [4.959, 3.397, 7.739], [9.638, 8.418, 13.593], [9.933, 3.101, 11.312], [3.728, 3.622, 5.363], [8.817, 10.15, 6.06], [9.662, 0.844, 5.328], [1.021, 2.878, 5.198], [1.15, 9.013, 8.358], [5.684, 2.784, 12.175], [6.337, 6.449, 9.176], [2.187, 6.271, 7.851], [0.384, 4.353, 11.71], [4.185, 2.235, 11.697], [5.723, 0.973, 8.138], [9.491, 8.425, 9.802], [2.298, 10.366, 10.271], [6.803, 7.678, 8.211], [1.872, 5.429, 5.384], [10.202, 9.527, 8.842], [5.679, 7.827, 7.042], [0.519, 9.941, 12.118], [5.149, 3.364, 6.111], [10.038, 2.383, 5.718], [9.385, 9.998, 7.561], [8.171, 4.303, 7.539], [5.798, 0.552, 6.556], [4.256, 2.135, 10.06], [9.48, 3.697, 8.287], [8.848, 3.365, 5.178], [9.364, 0.585, 13.841], [4.233, 8.568, 6.847], [8.061, 8.706, 10.552], [9.377, 3.173, 9.796], [7.244, 10.468, 6.177], [8.555, 5.945, 5.407], [9.135, 7.288, 6.126], [2.977, 3.278, 12.04], [5.39, 2.35, 8.921], [8.223, 7.359, 7.485], [0.26, 7.228, 6.304], [1.817, 6.752, 6.34], [8.934, 8.699, 5.325], [9.531, 9.827, 12.862], [0.829, 1.034, 22.255], [4.94, 4.352, 18.59], [3.423, 2.784, 21.17], [10.341, 8.161, 18.496], [8.672, 6.284, 21.147], [3.622, 2.744, 18.959], [2.307, 4.533, 20.875], [6.389, 4.76, 17.306], [7.552, 4.535, 20.862], [5.425, 7.976, 15.453], [4.794, 2.788, 22.644], [7.236, 9.778, 22.68], [6.088, 1.032, 22.266], [8.58, 1.044, 17.084], [3.424, 6.286, 21.168], [7.599, 2.886, 17.194], [8.67, 9.784, 21.146], [1.98, 2.782, 22.692], [9.024, 4.282, 17.046], [8.957, 6.312, 18.907], [0.787, 1.613, 16.673], [6.089, 4.534, 22.264], [10.038, 2.784, 22.622], [0.833, 4.532, 22.257], [8.752, 6.185, 15.391], [3.61, 4.61, 17.142], [4.651, 9.602, 14.5], [4.833, 1.04, 20.685], [4.834, 8.034, 20.684], [7.237, 6.284, 22.678], [1.979, 6.284, 22.684], [5.825, 0.538, 16.675], [7.553, 8.033, 20.86], [10.08, 1.037, 20.666], [8.91, 2.807, 19.041], [9.164, 8.474, 16.881], [10.081, 8.038, 20.667], [1.072, 6.259, 18.936], [3.644, 9.711, 19.012], [6.09, 8.031, 22.262], [2.371, 6.318, 17.465], [7.237, 2.785, 22.68], [0.832, 8.035, 22.255], [3.937, 6.322, 18.999], [3.422, 9.787, 21.167], [4.793, 9.787, 22.639], [3.982, 0.871, 12.493], [1.978, 9.785, 22.688], [7.571, 9.764, 17.292], [1.296, 7.926, 17.011], [4.895, 0.917, 18.535], [6.094, 2.578, 18.548], [10.039, 6.285, 22.622], [4.793, 6.286, 22.644], [1.118, 4.734, 16.803], [4.976, 8.174, 18.645], [3.32, 0.952, 17.116], [2.284, 2.884, 17.249], [7.022, 2.944, 15.282], [10.275, 4.582, 18.594], [8.67, 2.785, 21.147], [10.22, 1.138, 18.428], [2.305, 1.036, 20.872], [10.081, 4.532, 20.669], [8.871, 9.761, 19.004], [2.308, 8.038, 20.874], [4.831, 4.539, 20.684], [0.849, 9.965, 18.551], [10.037, 9.79, 22.621], [7.552, 1.034, 20.869], [7.233, 8.945, 15.297], [4.285, 0.993, 15.337], [7.861, 6.116, 17.174], [3.876, 8.025, 16.902], [0.546, 1.424, 14.703], [0.535, 1.906, 11.488], [6.197, 9.831, 18.845], [6.465, 7.687, 17.372], [3.999, 2.891, 15.309], [5.424, 4.332, 15.347], [2.33, 0.385, 14.632], [5.329, 6.214, 14.819], [8.438, 2.339, 14.039], [3.187, 9.906, 13.317], [2.343, 9.631, 17.327], [8.801, 7.926, 15.08], [0.991, 2.893, 18.793], [10.025, 4.705, 15.379], [10.159, 3.127, 14.35]]}, "run_times": ["melt and quench of 2 cells with the learned potential PET-MAD, 64 runs (161 atoms): 2,047 to 5,762 s each on 4 vCPUs (AMD EPYC, Intel Xeon).", "r²SCAN relaxation, 128 runs (161 atoms): 95 to 1,109 s each on 16 vCPUs (AMD EPYC, Intel Xeon).", "HSE06 single point, 4 runs (161 atoms): 437 to 727 s each on 16 vCPUs (AMD EPYC, Intel Xeon)."]}